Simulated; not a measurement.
{"formula": "Na3Mn(CO3)(PO4)", "space_group": "P2_1/m", "property": "magnetocrystalline anisotropy and orbital moments", "method": {"name": "r²SCAN with spin–orbit coupling, in the projected form, by second variation", "program": "dft", "known_error": "On insulators with first-row d³ or high-spin d⁵ ions in our tests, it missed the measured anisotropy by up to 0.35 meV per magnetic atom. On eight of those in the DFT code, second variation missed by up to 0.13 meV, which was half of that crystal's measured value, and gave the wrong sign for one with a tiny anisotropy. r²SCAN has no unique form for spins that can tilt. On 60 random magnets with small cells, in the DFT code but with older PAW data and coarser k-meshes, the spin–orbit part in its multicollinear form, which we trust less, differed from the projected form's by a median of 21%, and had the other sign for 6. In the projected form, second variation came within 10% of self-consistent runs for 56 of the 58 of those that had both."}, "notes": ["These values belong to the calculated collinear order, which may well not be the real one, and another order would have others.", "In the calculated order, spins are opposed in half of the Mn–Mn pairs at 4.75 Å and in half at 5.05 Å. The real crystal's pattern can be another.", "Spin–orbit coupling is added to the collinear state by second variation. In r²SCAN the spin moments within atomic spheres are Mn ±4.17 μB. This calculation leaves out the U, so its moments and gap differ from the ground state's. Without spin–orbit coupling, and on a rough k-mesh, the gap is about 3.3 eV.", "The anisotropy is for 0 K, and includes the dipolar energy.", "The remaining notes are on the crystal's structure and ground state.", "In our tests on oxides of divalent Mn or Ni, the gap in r²SCAN with a U was mostly too narrow, by up to 1.8 eV.", "r²SCAN+U can choose the wrong magnetic order, or give one to a crystal that really has none."], "structure": {"cell": {"a": 5.116, "b": 6.726, "c": 8.972, "beta": 90.33}, "sites": [["Na", "2e", 0.2394, 0.25, 0.4174], ["Na", "4f", 0.247, 0.5005, 0.7579], ["Mn", "2e", 0.7771, 0.25, 0.8626], ["C", "2e", 0.7371, 0.25, 0.5611], ["P", "2e", 0.3004, 0.25, 0.0897], ["O", "2e", 0.1779, 0.25, 0.9326], ["O", "2e", 0.5301, 0.25, 0.6427], ["O", "2e", 0.6019, 0.25, 0.0728], ["O", "2e", 0.7176, 0.25, 0.4183], ["O", "2e", 0.9639, 0.25, 0.6246], ["O", "4f", 0.2186, 0.0661, 0.1813]], "relaxed_in": "r²SCAN+U (U = 1.7 eV on Mn)", "starting_structure": "a measured one from the Crystallography Open Database"}, "values": {"anisotropy_constant_MJ_per_m3": 0.012, "anisotropy_energy_meV_per_magnetic_atom": 0.012, "easy_axis": "[−0.47 1 −0.21]", "hard_axis": "[1 0.28 0.02]", "direction_is_clear_of_the_known_error": false}, "ground_state": {"method": "r²SCAN+U", "program": "dft", "energy_above_hull_meV_per_atom": 0, "magnetic_order": "antiferromagnetic"}, "notes_on_the_results": {"notes": ["The easiest direction comes out as [−0.47 1 −0.21]. Spins along [−0.20 0.31 1] cost 0.0117 meV per magnetic atom more, and along [1 0.28 0.02], the hardest, 0.0660. The barrier between the first two is K = 0.0122 MJ/m³. K is less than semilocal functionals usually miss by in an insulator, so which direction is easier isn't settled. The order has less symmetry than the crystal, and these directions are for one of its domains.", "In meV per magnetic atom, the energy along [−0.20 0.31 1] less that along [−0.47 1 −0.21] is made of +0.0064 from spin–orbit coupling in second variation and +0.0053 from the dipolar fields between the atoms (without a sample's shape). Half the change in each element's spin–orbit energy is Na +0.0001, Mn +0.0104, C −0.0001, P −0.0010, O −0.0030. That splits what two elements cause together equally between them, and would add up to the first part if second order were exact.", "Orbital moments projected on orthogonalised (Löwdin) atomic orbitals are all under 0.002 μB.", "The dipolar part is summed over the spin density of the run without spin–orbit coupling. It leaves out each atom's field on itself, taking an atom to be all the points that lie nearest to it. With touching spheres as the atoms, it would be +0.0075 meV per magnetic atom, in place of +0.0053.", "In its projected form, r²SCAN sees the spin density only along the direction that is being tested, so a tilt of the spins away from that direction has no exchange field.", "The finest k-mesh has 216 points, with a smearing of 0.05 eV. The directions are compared by their free energies at that smearing. The PAW data and the cutoff, of 594 eV, are the defaults of the DFT code."]}, "run_times": {"this_property": ["r²SCAN single point (52 atoms, 3×3×3 k-mesh, spin-polarised): 49 s on 8 vCPUs (Intel Xeon).", "NumPy and SciPy, dipolar sum over the spin density: 44 s on 8 vCPUs (Intel Xeon).", "r²SCAN single point with force-theorem magnetic anisotropy, continued from the converged state (52 atoms, 3×3×3 k-mesh, 6×6×6 k-mesh for the non-self-consistent bands, spin-polarised): 14 min on 8 vCPUs (Intel Xeon).", "Together these used 2.1 vCPU-hours."]}}